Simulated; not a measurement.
{"material": "A free film of monoclinic (P2₁/c) Hf0.5Zr0.5O2 with (010) faces, 6 layers of cations thick, at +1.5% biaxial strain, bare", "series": ["A free film of monoclinic (P2₁/c) Hf0.5Zr0.5O2 with (010) faces, 6 layers of cations thick, bare. What changes is the strain.", "A free film of Hf0.5Zr0.5O2 with faces that come from the fluorite cube's {100}, 6 layers of cations thick, at +1.5% biaxial strain, bare. What changes is the phase and its face.", "A free film of a compound in the phase monoclinic (P2₁/c) with (010) faces, 6 layers of cations thick, at +1.5% biaxial strain, bare. What changes is the compound."], "method": "Plane-wave PAW DFT in VASP 6.6.1, with static nuclei and a 600 eV cutoff, on a neutral periodic film of Zr6Hf6O24 with 14 Å of vacuum and a dipole correction. It was cut from the crystal's r²SCAN+rVV10 structure (indexed on a cell of 5.107, 5.209 and 5.268 Å at 90.0°, 99.2° and 90.0°), with a face of 5.184 × 5.348 Å at 80.8°. Hf and Zr fill alternate planes, which cross the film. Energies are on a 2×2 k-mesh that is shifted off Γ. Levels are on a 2×2 one with Γ, which can miss a band's edge, and so are HSE06's energies, as differences from r²SCAN+rVV10's. One-shot HSE06 is HSE06's energy and levels on r²SCAN+rVV10's orbitals, without self-consistency. There is no vibrational energy, substrate or electrode. The learned potential PET-MAD, with an electrostatic term of ours, relaxed 387 arrangements of a face on 1 cut between the layers of cations, with the inside held, and then 10 whole films. It also relaxed 18 starts made from the forms that like films take at another thickness or strain, in a smaller cell or in a like compound, or from its own with Hf and Zr exchanged. With steps from PET-MAD, r²SCAN+rVV10 relaxed 2 structures, and this is the lowest that keeps the phase. The others ended +0.13 eV from it. No larger cell was searched, and no other phase unless this film or a like one fell into it. Every atom was free, with no symmetry. The other functionals' values are single points on that structure and on its crystal's. By our own marks, a film keeps its phase if at most a twentieth of its middle layers' bonds break, as few are new, and as vectors they lie within 0.42 Å of the crystal's on average. A bond that moves by over 1.2 Å counts as broken.", "known_errors": ["r²SCAN+rVV10's bare surface energies, as means over Wulff shapes, against 17 measured on oxides, nearly all by calorimetry on powders: 28% off on average (our mark is 25%), and 7 are too large in size; the changes between them are 79% off (mark 50%), and 37 of 49 go the right way. This missed our marks. The measurements disagree too: monoclinic ZrO2 has 3.45 J/m² by its heat of solution (Radha et al., 2009), and 1.93 by that of adsorbing water (Drazin and Castro, 2015).", "r²SCAN+rVV10's shifts of the outer atoms, against 18 from diffraction on TiO2, Al2O3, MgO and ZnO: 64% off on average (our mark is 40%), and 12 are too large in size; 16 of 18 have the right sign. This missed our marks.", "The crystals' ionisation energies in HSE06, one-shot or self-consistent, against 9 from photoemission on oxides and GaN: 7% off on average (our mark is 10%), and 3 are too large in size; the changes between them are 71% off (mark 50%), and 24 of 27 go the right way. This missed our marks.", "A search with twice the effort, from another seed, found a lower form, by over 0.02 J/m², in 0 of 40 bare films that keep their phase. The largest gain was 0.00 J/m², or 0% of their mean surface energy.", "The records give the forms so found, but a film with no such start may have missed as much.", "In PBEsol, Quantum ESPRESSO's energies for each area differ from VASP's by 1.1% on average, in 82 of our bare films.", "On average over the 306 of our bare Hf0.5Zr0.5O2 films that had both, one-shot HSE06 differs from self-consistent HSE06 by 0.2% in the energy for each area, +0.05 eV (+0.6%) in the ionisation energy and +0.13 eV (+2.4%) in the gap."], "thickness_at_the_crystal's_density_nm": 1.54, "r²SCAN+rVV10_phase": "Of the 42 bonds that its middle has as cut, it has broken 2, and it has made 0 new. As vectors they lie 0.31 Å from the crystal's. The coordination there is 6.5. So it keeps its phase.", "energies": {"about": "The film's energy over that of its crystal under the same strain, for the area of its two faces, so it's their mean.", "surface_energy_J_per_m2": {"r²SCAN+rVV10": 1.754, "r²SCAN": 1.539, "PBEsol": 1.47, "LDA": 1.737, "one-shot HSE06": 1.454, "HSE06": 1.454, "spread_as_percent_of_the_main_value": 17}, "the_compound's_usual_phase": "monoclinic (P2₁/c)", "the_film's_energy_over_that_phase's_crystal_meV_per_cation": {"r²SCAN+rVV10": 510.0, "r²SCAN": 442.4, "PBEsol": 430.4, "LDA": 519.6, "one-shot HSE06": 419.5, "HSE06": 419.3}, "its_own_crystal's_part_of_that_meV_per_cation": {"r²SCAN+rVV10": 10.8, "r²SCAN": 4.4, "PBEsol": 11.8, "LDA": 25.1, "one-shot HSE06": 5.7, "HSE06": 5.5}}, "r²SCAN+rVV10_stress": {"about": "The film's stress beyond its crystal's, as the mean of its two faces. It's positive where a face would shrink, and x is along the cell's first axis.", "surface_stress_N_per_m": {"xx": 2.26, "yy": 7.47, "xy": 0.3}, "the_crystal's_own_GPa": {"xx": 4.06, "yy": 2.91, "xy": -0.94}}, "levels_eV": {"the_top's_vacuum_over_the_bottom's": {"r²SCAN+rVV10": -0.01, "r²SCAN": -0.01, "PBEsol": -0.01, "LDA": -0.02, "HSE06": -0.01}, "about_the_edges": "Against the vacuum beside each face. The film's own edges are its last filled and first empty levels, wherever in the film they lie. The crystal's edges are those of the bulk, placed by the mean potential at the middle layers' cations, so they leave out surface states and confinement.", "the_film's_own_edges": {"r²SCAN+rVV10": {"top": {"ionisation_energy": 8.1, "electron_affinity": 4.07}, "bottom": {"ionisation_energy": 8.12, "electron_affinity": 4.09}, "gap": 4.03}, "one-shot HSE06": {"top": {"ionisation_energy": 8.86, "electron_affinity": 3.61}, "bottom": {"ionisation_energy": 8.87, "electron_affinity": 3.62}, "gap": 5.25}, "HSE06": {"top": {"ionisation_energy": 8.86, "electron_affinity": 3.71}, "bottom": {"ionisation_energy": 8.87, "electron_affinity": 3.72}, "gap": 5.15}}, "the_crystal's_edges": {"r²SCAN+rVV10": {"top": {"ionisation_energy": 8.1, "electron_affinity": 3.85}, "bottom": {"ionisation_energy": 8.12, "electron_affinity": 3.86}, "gap": 4.26}, "one-shot HSE06": {"top": {"ionisation_energy": 8.83, "electron_affinity": 3.39}, "bottom": {"ionisation_energy": 8.84, "electron_affinity": 3.4}, "gap": 5.44}, "HSE06": {"top": {"ionisation_energy": 8.84, "electron_affinity": 3.5}, "bottom": {"ionisation_energy": 8.85, "electron_affinity": 3.51}, "gap": 5.34}}}, "r²SCAN+rVV10_structure": {"about": "Coordinations are Hoppe's effective ones, with their weighted bond lengths. An anion's charge is Bader's, with its hydrogens'. A face's anions are those down to 1.2 Å under its outer layer of cations.", "space_group_within_0.05_A": "P1", "its_cut_leaves_two_like_faces": true, "the_crystal": {"coordination": 6.7, "bond_A": 2.138, "bader_charge_e": 2.67, "anions": ["4 O on 3 cations at 2.09 Å, -1.31 e", "4 O on 4 cations at 2.21 Å, -1.36 e"]}, "layers_of_cations_from_the_top": {"coordination": [5.3, 6.5, 6.5, 6.5, 6.5, 5.2], "bond_A": [2.1, 2.149, 2.136, 2.138, 2.148, 2.095], "bader_charge_e": [2.62, 2.65, 2.67, 2.66, 2.65, 2.62]}, "spacings_between_them_A": [2.367, 2.627, 2.555, 2.63, 2.365], "their_changes_from_the_crystal's_percent": [-7.9, 2.2, -0.6, 2.3, -8.0], "each_face's_anions_and_any_foreign_ones_inside": {"top": ["2 O on 2 cations at 1.99 Å, -1.24 e", "2 O on 4 cations at 2.24 Å, -1.38 e"], "bottom": ["2 O on 2 cations at 1.99 Å, -1.24 e", "2 O on 4 cations at 2.24 Å, -1.38 e"]}, "cell_A": [[5.184, 0.0, 0.0], [0.855, 5.279, 0.0], [0.0, 0.0, 28.6]], "fractional_positions": {"O": "0.4887 0.5039 0.7554; 0.9983 0.9989 0.7553; 0.9929 0.5072 0.6923; 0.4958 0.9963 0.6918; 0.5033 0.4996 0.6656; 0.9910 0.0163 0.6643; 0.0914 0.6159 0.6040; 0.5314 0.0259 0.5977; 0.6053 0.5505 0.5794; 0.0580 0.1468 0.5773; 0.9342 0.8593 0.5143; 0.4411 0.0380 0.5037; 0.4402 0.5432 0.4967; 0.9297 0.3632 0.4851; 0.6128 0.0546 0.4222; 0.0518 0.6467 0.4216; 0.5300 0.5329 0.4025; 0.1006 0.1093 0.3951; 0.9904 0.5169 0.3353; 0.5117 0.9886 0.3352; 0.4934 0.5000 0.3084; 0.9992 0.9959 0.3074; 0.4977 0.9989 0.2449; 0.9931 0.4954 0.2446", "Zr": "0.7429 0.2497 0.7205; 0.2359 0.2626 0.6361; 0.7245 0.2356 0.5373; 0.2780 0.3078 0.4479; 0.7479 0.2390 0.3639; 0.2473 0.2501 0.2797", "Hf": "0.2458 0.7532 0.7182; 0.7444 0.7415 0.6370; 0.2787 0.8056 0.5521; 0.7251 0.7354 0.4628; 0.2373 0.7580 0.3630; 0.7456 0.7459 0.2817"}}, "run_times": ["a crystal's r²SCAN+rVV10 relaxation in VASP, with steps from PET-MAD, 6 runs (12 to 24 atoms): 246 to 776 s each on 16 vCPUs (AMD EPYC, Intel Xeon).", "a search of the faces with the learned potential PET-MAD, 2 runs (36 atoms): 179 to 226 s each on 16 vCPUs (Intel Xeon).", "a film's r²SCAN+rVV10 relaxation in VASP, with steps from PET-MAD, 2 runs (36 atoms): 533 to 588 s each on 16 vCPUs (Intel Xeon).", "relaxations with the learned potential PET-MAD, 2 runs (36 atoms): 25 to 33 s each on 8 vCPUs (Intel Xeon).", "a film's single points in VASP, in r²SCAN+rVV10, r²SCAN, PBEsol and the LDA, with Bader's charges by critic2 (36 atoms): 768 s on 16 vCPUs (AMD EPYC).", "a film's one-shot HSE06 single point in VASP, after one in r²SCAN+rVV10 (36 atoms): 423 s on 16 vCPUs (Intel Xeon).", "a film's HSE06 single point in VASP, after one in r²SCAN+rVV10 (36 atoms): 2,106 s on 32 vCPUs (AMD EPYC).", "a crystal's single points in VASP, in r²SCAN+rVV10, r²SCAN, PBEsol and the LDA, with Bader's charges by critic2, 2 runs (12 atoms): 145 to 152 s each on 8 vCPUs (Intel Xeon).", "a crystal's one-shot HSE06 single point in VASP, after one in r²SCAN+rVV10, 3 runs (12 atoms): 94 to 210 s each on 8 vCPUs (AMD EPYC, Intel Xeon).", "a crystal's HSE06 single point in VASP, after one in r²SCAN+rVV10, 2 runs (12 atoms): 693 to 1,157 s each on 16 vCPUs (AMD EPYC).", "a crystal's single points in VASP, in r²SCAN+rVV10, r²SCAN, PBEsol and the LDA, with Bader's charges by critic2 (12 atoms): 322 s on 16 vCPUs (AMD EPYC).", "a crystal's HSE06 single point in VASP, after one in r²SCAN+rVV10 (12 atoms): 929 s on 32 vCPUs (AMD EPYC)."]}